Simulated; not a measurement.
{"formula": "CaMg(AsO4)F", "space_group": "C2/c", "property": "point defect", "of": {"defect": "F vacancy"}, "method": {"name": "HSE06 supercell at one k-point, with the atoms held where r²SCAN left them after a search in PBEsol, and corrected for its size", "program": "VASP 6.6.1, with our DFT code for the band gap and the permittivities, and pydefect 0.10.1 for the correction", "known_error": "Seven anion vacancies' levels were 0.5 eV from measured ones on average."}, "notes": ["Charges from +1 to −1 were calculated, in a supercell of 80 atoms whose images lie 10.0 Å apart. There, at one mean-value k-point, away from Γ, VASP relaxed seven defect structures with PBEsol, and then, with r²SCAN, the best at each charge that the defect held. A relaxation stops, often at its first step in the second functional, once it is predicted to gain under 4 meV more in the first or 8 meV in the second, and that gain is counted. One that runs out of steps may have up to 50 meV left. The size correction (after Kumagai and Oba) uses a static permittivity of 7.9 to 15.1 by axis.", "The remaining notes are on the crystal's structure and ground state.", "The gap in r²SCAN is typically 20 to 30% too narrow, by our tests."], "caution": "Some of these results are doubtful; see the notes after them.", "structure": {"cell": {"a": 6.698, "b": 8.944, "c": 7.066, "beta": 113.42}, "sites": [["Ca", "4e", 0, 0.3322, 0.25], ["Mg", "4a", 0, 0, 0], ["As", "4e", 0, 0.6787, 0.25], ["O", "8f", 0.1133, 0.2151, 0.6203], ["O", "8f", 0.179, 0.438, 0.9231], ["F", "4e", 0, 0.0818, 0.25]], "relaxed_in": "r²SCAN", "starting_structure": "a measured one from the Crystallography Open Database"}, "values": {"host_band_gap_eV": 6.32, "stable_charges": [1, -1], "transition_levels": [{"charges": "+1/-1", "above_valence_band_eV": 4.23, "below_conduction_band_eV": 2.08}]}, "ground_state": {"method": "r²SCAN", "program": "our DFT code", "energy_above_hull_meV_per_atom": 0, "magnetic_order": "none"}, "notes_on_the_results": {"notes": ["VASP then ran HSE06 on three of the defect's structures and on the perfect cell, with the atoms held. Those are the states that were stable in r²SCAN or might become so, and the hybrid hasn't tested any other charge. The valence-band top is the perfect cell's highest level, moved by r²SCAN's step from its k-point to the true top, and the gap of 6.3 eV is HSE06's by our DFT code.", "As the Fermi level rises through the gap, the defect's charge goes from +1 to −1. (+1/−1) lies 4.23 eV above the valence-band top and 2.08 eV below the conduction-band bottom. It takes more than one electron at once (negative U), and there the charge 0 lies 1.10 eV higher.", "Counting from the valence-band top, the study from r²SCAN's energies, in the same gap, has (+1/−1) at 4.12 eV.", "At a charge of +1, its 2 nearest Mg (at first 1.91 Å away) move about 0.15 Å outwards, and its nearest Ca (at first 2.24 Å away) moves about 0.15 Å outwards. At a charge of −1, one O atom nearby moves 2.5 Å, into the empty site, and then has 2 Mg at 1.86 to 1.91 Å and 1 Ca at 2.11 Å.", "At a charge of −1 it has in effect become O on F's site beside a vacancy of O. No barrier to that change was calculated, so a plain vacancy may persist, with other levels. Only the nearest neighbours are listed, so longer bonds may be left out.", "HSE06 often makes so wide a gap too narrow, by a few tenths of an eV or, in the widest, by over 2 eV, so levels may lie further from one edge or both than is given, and one just inside the true gap may be missed."]}, "run_times": {"this_property": ["Our DFT code, r²SCAN single point (16 atoms, 48 k-points): 9 s on 4 vCPUs (AMD EPYC).", "Our DFT code, HSE06 single point (16 atoms, 30 k-points): 32 s on 16 vCPUs (AMD EPYC).", "Our DFT code, r²SCAN single point with band energies (16 atoms, 120 k-points, bands at 4 k-points): 16 s on 4 vCPUs (AMD EPYC).", "Our DFT code, r²SCAN DFPT Γ-point phonons, permittivity and Born charges with their ground state (16 atoms, 48 k-points, further k-points of its own for the field's response): 23 s on 16 vCPUs (AMD EPYC).", "pydefect, finite-size charge corrections, 8 runs: 2 to 3 s each on 4 vCPUs, summing to 19 s.", "Its runs, timed or not, include those on the perfect crystal, and the semilocal search for the defect's structures."]}}